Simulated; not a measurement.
{"formula": "RuP", "space_group": "Pnma", "property": "orbital make-up of the electronic states", "method": {"name": "r²SCAN, with Löwdin's projections of the states", "program": "our DFT code", "known_error": "In our tests on 61 crystals, our DFT code and VASP agreed within 0.05 eV on a centre and 1 point on a share nine times in ten, but another choice of orbitals often changes a share by 10 to 60% of itself, and typically moves a centre by 0.1 eV, or by 0.3 for an early metal's d and 0.7 for a metal's p."}, "notes": ["Our DFT code projects the states on free atoms' orbitals, made orthogonal by Löwdin's method, and our own script averages over energy, so counts and shares are approximate.", "A shell's centre is the mean energy of the middle 80% of its filled states, over all its element's atoms, and its marks are the means around their 10% and 90% points. Its count includes its share of the bonds, so a formally empty shell has one too.", "Energies are from the Fermi level, and states are counted down to −12 eV, or −17 for P 3p. A shell may have gaps between its marks, so its centre is a mean and needn't be a level. Weight in a distant band can pull a mark far out, and the centre too.", "Densities of states are of both spins, and are converged to about 5%, except beside narrow peaks and in dips. Those at the Fermi level are averaged over about 0.1 eV, so beside a steep edge they take in its tail.", "The rest of the states lies in shells that aren't named, such as most elements' outer s, or in no orbital, as between the atoms. Most metals' empty p shells aren't projected on, so their neighbours' counts and shares take in part of that weight."], "caution": "The crystal's structure or ground state is in some doubt; see the notes after the results.", "values": {"filled_shells": {"Ru 4d": {"electrons_per_atom": 7.4, "centre_eV": -3.14, "lower_mark_eV": -6.4, "upper_mark_eV": -0.7}, "P 3p": {"electrons_per_atom": 3.3, "centre_eV": -5.17, "lower_mark_eV": -7.8, "upper_mark_eV": -2.3}}, "states_at_the_fermi_level_per_eV_per_atom": 0.2, "mean_states_per_eV_per_atom_in_ranges_from_the_fermi_level": {"−1.5 to 0 eV": 0.74, "−0.3 to 0 eV": 0.55, "0 to 0.3 eV": 0.1, "0 to 1.5 eV": 0.31}, "shares_at_the_fermi_level_percent": {"Ru 4d": 79, "P 3p": 14, "the rest": 7}, "states_at_the_fermi_level_per_eV_per_atom_of_its_element": {"Ru 4d": 0.31, "P 3p": 0.055}}, "structure": {"cell": {"a": 5.527, "b": 3.183, "c": 6.129}, "sites": [["Ru", "4c", 0.0122, 0.25, 0.2068], ["P", "4c", 0.3102, 0.25, 0.9341]], "relaxed_in": "r²SCAN", "starting_structure": "a calculated one from the Materials Project"}, "ground_state": {"method": "r²SCAN", "program": "our DFT code", "energy_above_hull_meV_per_atom": 0, "magnetic_order": "antiferromagnetic"}, "notes_on_the_results": {"notes": ["Within 1.5 eV of the Fermi level the density of states, per eV and atom and averaged over about 0.1 eV, is highest (1.26) at −1.10 eV. It stays above half of that from −1.73 to −0.93 eV. Within 1.5 eV of the Fermi level it is lowest (0.090) at +0.20 eV.", "The remaining notes are on the crystal's structure and ground state.", "DFT often gives a metal weak moments that the real one lacks, so this one's may not be real."]}, "run_times": {"this_property": ["Our DFT code, r²SCAN single point with density of states (8 atoms, 462 k-points, 2,772-point k-mesh for the density of states, spin-polarised): 91 s on 16 vCPUs (Intel Xeon)."]}}